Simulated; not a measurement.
{"formula": "Ca2AgUS5", "space_group": "Cmc2_1", "property": "band gap", "method": {"name": "HSE06, without phonons or spin–orbit coupling", "program": "dft", "known_error": "We have no test on such magnets, and in our tests on four magnetic dioxides of actinides HSE06 missed the measured gap by 0.3 eV on average."}, "notes": ["Whether the gap is direct is judged in the zone of the magnetic cell, which is twice as large as the crystal's primitive cell and folds its bands.", "Spin–orbit coupling, which is left out, splits a partly filled f shell, and may change this gap markedly.", "The remaining notes are on the crystal's structure and ground state.", "A partly filled 5f shell has several states in r²SCAN, and a calculation can end in one that is up to 0.1 eV per atom above the lowest, with another gap and another ranking of the magnetic orders.", "The ground state's moments on uranium are the spins alone, without the orbital moments that spin–orbit coupling brings. The real moments on uranium, and their order, may be quite different, or they may vanish.", "r²SCAN puts the filled 5f levels of uranium too high and the empty ones too low, so the real gap may be much wider than r²SCAN's.", "r²SCAN can choose the wrong magnetic order, or give one to a crystal that really has none."], "caution": "The crystal's structure or ground state is in some doubt; see the notes after the results.", "values": {"band_gap_eV": 1.78, "gap_type": "indirect", "least_direct_gap_eV": 1.84, "band_gap_with_spin_orbit_eV": null}, "structure": {"cell": {"a": 4.016, "b": 16.84, "c": 12.711}, "sites": [["Ag", "4a", 0, 0.0773, 0], ["Ca", "4a", 0, 0.3936, 0.1209], ["Ca", "4a", 0, 0.4266, 0.7915], ["U", "4a", 0, 0.267, 0.4119], ["S", "4a", 0, 0.004, 0.1701], ["S", "4a", 0, 0.1143, 0.4454], ["S", "4a", 0, 0.2283, 0.0478], ["S", "4a", 0, 0.2515, 0.7762], ["S", "4a", 0, 0.4152, 0.3734]], "relaxed_in": "r²SCAN", "starting_structure": "a calculated one from the Alexandria database"}, "ground_state": {"method": "r²SCAN", "program": "dft", "energy_above_hull_meV_per_atom": 56, "band_gap_eV": 0.88, "band_gap_with_spin_orbit_eV": 0.75, "magnetic_order": "antiferromagnetic"}, "notes_on_the_results": {"notes": ["HSE06 with spin–orbit coupling isn't set up here for magnets. The change that the coupling makes in r²SCAN would leave a gap of 1.64 eV, but what it does to this partly filled shell there needn't hold in HSE06.", "The remaining notes are on the crystal's structure and ground state.", "Started from a learned potential's guess instead, DFT relaxes the crystal into another form, with space group Cmc2_1 and 25.72 Å³ per atom, which is 12 meV per atom lower, and which the energy above the hull doesn't count.", "The ground state's band edges weren't searched for again with spin–orbit coupling, so its gap with that may be too wide."]}, "run_times": {"this_property": ["HSE06 single point with band energies, 2 runs (36 atoms, 8 k-points, bands at 7 k-points, spin-polarised): 23 to 33 min each on 32 vCPUs (Intel Xeon).", "PBEsol+U single point, 2 runs (36 atoms, 4 k-points, spin-polarised): 58 to 87 s each on 4 vCPUs (Intel Xeon).", "PBEsol+U search for the lowest filling of the orbitals (36 atoms, 4 k-points, spin-polarised, light settings): 2.1 min on 4 vCPUs (Intel Xeon).", "Together these used 30 vCPU-hours."]}}